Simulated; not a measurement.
{"formula": "Cu2CdSiTe2S2", "space_group": "Fmm2", "property": "relaxed structure and formation energy", "method": {"name": "r²SCAN", "program": "dft", "known_error": "On compounds other than oxides and halides in our tests, it missed measured formation enthalpies by 0.06 eV per atom and volumes by 1.6% on average. Its competing phases and elements may have used any of our builds. Put on one zero, their energies agreed within 0.13 meV per atom in nine of ten, but about one magnetic run in fifty ended in another state."}, "notes": ["A learned potential took the relaxation's first steps, and DFT finished it. No distortion of lower symmetry was looked for, except any that an order of spins or orbitals brings, so the crystal may be unstable against one.", "The values with spin–orbit coupling rest on a further run, with no atom moved. All the others leave it out.", "The hull is built from a list of measured and predicted phases of these elements, in the same method. Most of those were relaxed by a learned potential and then loosely by DFT, which in a few left the potential's cell as it was.", "In our tests the cohesive energies of 22 transition metals missed by 0.4 eV per atom on average, and a compound carries its elements' errors in proportion.", "The formation energy is relative to fcc Cu, hcp Cd, diamond Si, trigonal Te and orthorhombic S₈.", "Our list of phases has no other structure of this formula, so none was compared.", "r²SCAN puts Cu's and Ag's filled d levels too high, so such a compound's gap is typically 0.6 to 1.1 eV too narrow, and can close."], "caution": "Some of these results are doubtful; see the notes after them.", "structure": {"cell": {"a": 8.194, "b": 8.265, "c": 11.006}, "sites": [["Cu", "8b", 0.25, 0.25, 0], ["Cd", "4a", 0, 0, 0.2079], ["Si", "4a", 0, 0, 0.7114], ["Te", "8c", 0, 0.231, 0.859], ["S", "8d", 0.2143, 0, 0.5947]], "relaxed_in": "r²SCAN", "before_relaxation": {"source": "a calculated one from the Open Quantum Materials Database", "space_group": "Fmm2", "cell": {"a": 8.159, "b": 8.273, "c": 11.191}, "sites": [["Cu", "8b", 0.25, 0.25, 0], ["Cd", "4a", 0, 0, 0.209], ["Si", "4a", 0, 0, 0.7102], ["Te", "8c", 0, 0.2304, 0.8579], ["S", "8d", 0.2154, 0, 0.5929]]}}, "values": {"formation_energy_eV_per_atom": -0.38, "energy_above_hull_meV_per_atom": 77, "cohesive_energy_eV_per_atom": 3.38, "band_gap_eV": 0.65, "gap_is_direct": false, "least_direct_gap_eV": 0.69, "density_g_per_cm3": 5.23, "volume_Å3_per_atom": 23.3, "magnetic_order": "none", "formation_energy_with_spin_orbit_eV_per_atom": -0.375, "band_gap_with_spin_orbit_eV": 0.63, "least_direct_gap_with_spin_orbit_eV": 0.67, "dimensions_of_bonding": 3, "is_polar": true, "nearest_neighbours_Å": {"Si–S": 2.18, "Cu–S": 2.33, "Si–Te": 2.51, "Cd–S": 2.65}, "neighbours": {"Cu": "2 S at 2.33 Å (127° apart) and 2 Te at 2.57 Å [CuS₂Te₂ tetrahedron, angles 103 to 127°]", "Cd": "2 S at 2.65 Å and 2 Te at 2.78 Å [CdS₂Te₂ tetrahedron, angles 106 to 124°]", "Si": "2 S at 2.18 Å (108° apart) and 2 Te at 2.51 Å [SiS₂Te₂ tetrahedron, angles 99 to 112°]", "Te": "1 Si at 2.51 Å, 2 Cu at 2.57 Å and 1 Cd at 2.78 Å", "S": "1 Si at 2.18 Å, 2 Cu at 2.33 Å and 1 Cd at 2.65 Å"}, "shortest_distances_of_other_pairs_Å": {"Cu–Cd": 3.7, "Cu–Si": 3.73}, "lowest_mixture_of_other_formulas": [{"formula": "Cu5Si2S7", "space_group": "C2", "share_of_atoms": 0.358, "formation_energy_eV_per_atom": -0.55, "structure_is_by_analogy": true}, {"formula": "CdTe", "space_group": "F-43m", "share_of_atoms": 0.25, "formation_energy_eV_per_atom": -0.568, "structure_is_from": "the Materials Project"}, {"formula": "Cu3SiTe4", "space_group": "I-42m", "share_of_atoms": 0.25, "formation_energy_eV_per_atom": -0.135, "structure_is_from": "Alexandria"}, {"formula": "SiS2", "space_group": "Ibam", "share_of_atoms": 0.106, "formation_energy_eV_per_atom": -0.759, "structure_is_from": "the Materials Project"}, {"formula": "Cu4Si", "space_group": "P2_13", "share_of_atoms": 0.035, "formation_energy_eV_per_atom": -0.081, "structure_is_from": "our own calculations"}], "energy_above_that_mixture_meV_per_atom": 77}, "notes_on_the_results": {"notes": ["With a gap as narrow as this crystal's, r²SCAN can put the wrong valley lowest, as it does in Ge.", "Through its 2 Te and 2 S, Cu shares corners with 4 Cu (Cu–Te/S–Cu 105 to 125°), 4 Cd and 4 Si. Through its 2 Te and 2 S, Cd shares corners with 8 Cu and 4 Si. Through its 2 Te and 2 S, Si shares corners with 8 Cu and 4 Cd.", "The Cu₅Si₂S₇ in the mixture lies 8 meV per atom below a measured form, which is in space group Cc (COD 2107232).", "No moments survive from a start with parallel spins.", "The band gap is indirect, from the zone-boundary point k = (1, 0, 0) to Γ. The least direct gap lies at the zone-boundary point k = (1, 0, 0). Here k is in the reciprocal axes of the conventional cell."]}, "run_times": {"relaxation_and_ground_state": ["The learned potential PET-MAD, first guess at the structure, which DFT may not use (8 atoms): 17 s on 4 vCPUs (AMD EPYC).", "r²SCAN single point, 4 runs (8 atoms): from 12 s (75 k-points) to 28 s (256 k-points) on 4 vCPUs (AMD EPYC), summing to 79 s.", "r²SCAN relaxation (8 atoms, 5×5×5 k-mesh, 6 steps): 29 s on 4 vCPUs (AMD EPYC).", "r²SCAN single point with band energies, 2 runs (8 atoms, 128 k-points): 15 s (bands at 8 k-points) and 31 s (bands at 111 k-points) on 4 vCPUs (AMD EPYC).", "r²SCAN+SOC single point with band energies (8 atoms, 75 k-points, bands at 8 k-points): 12 s on 16 vCPUs (AMD EPYC).", "Together these used 15 vCPU-minutes."]}}